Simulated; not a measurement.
{"formula": "Y0.65Sc0.35VO4", "space_group": "I4_1/a", "property": "random alloy", "of": {"alloy": "Y1-xScxVO4", "x": 0.35}, "method": {"name": "r²SCAN on a special quasirandom cell of 120 atoms, at 0 K and without the entropy of mixing; the gap is HSE06's without spin–orbit coupling, self-consistent on one k-point, plus what a dense mesh adds in the end members, and with degenerate band edges averaged", "program": "The DFT code, and icet 4.0 for the arrangement", "known_error": "In our tests on 35 oxides of early transition metals to which it gave over 4 eV, HSE06's gap was always wider than the measured one, mostly an edge of absorption, by 1.0 eV on average; in 15 alloys, mostly of tetrahedral semiconductors, its bowing was 0.2 eV off on average."}, "notes": ["A point with no name holds a band edge of an end member, and in the alloy may lie on a valley's slope.", "In our tests two codes' mixing energies differed by up to 1.3 meV per atom, which here would be 0.03 eV in the interaction parameter.", "The distances are means over each shared site's 8 nearest atoms.", "The formation energy is relative to hcp Sc (ferromagnetic in r²SCAN, unlike the real metal; the moments lower that metal by about 40 meV per Sc atom), hcp Y (ferromagnetic in r²SCAN, unlike the real metal; the moments lower that metal by about 40 meV per Y atom), bcc V and O₂ molecules.", "Coordinates of k are in the reciprocal axes of the conventional cell."], "values": {"band_gap_eV": 4.19, "band_gap_with_spin_orbit_eV": 4.19, "gap_type": "direct", "valence_top_at": "Γ", "conduction_bottom_at": "Γ", "gaps_to_the_conduction_edge_at_other_points_eV": {"near k = (0.55, 0.38, 0)": 4.33, "near k = (0.01, 0.27, 1)": 4.45}, "bowing_at_this_x_eV": 0.29, "end_members_gaps_in_this_structure_eV": {"YVO4": 4.4, "ScVO4": 3.98}, "mixing_energy_meV_per_atom": 8.3, "interaction_parameter_eV_per_shared_site": 0.22, "formation_energy_eV_per_atom": -3.207, "density_g_per_cm3": 4.61, "volume_Å3_per_atom": 11.31, "volume_above_vegards_law_percent": 0.1, "mean_nearest_neighbour_distances_Å": {"Y–O": 2.35, "Sc–O": 2.26}}, "structure": {"origin_choice": 2, "cell": {"a": 4.964, "c": 11.015}, "sites": [[{"Y": 0.65, "Sc": 0.35}, "4a", 0, 0.25, 0.125], ["V", "4b", 0, 0.25, 0.625], ["O", "16f", 0.1506, 0.006, 0.2941]], "relaxed_in": "r²SCAN", "starting_structure": "one between the relaxed YVO4 and ScVO4, both begun in the structure of YVO4, which is a calculated one from the Materials Project"}, "ground_state": {"method": "r²SCAN", "program": "dft", "energy_above_hull_meV_per_atom": 32}, "notes_on_the_results": {"notes": ["Among measured and predicted phases the hull is of YVO4 (I4_1/amd) and ScVO4 (I4_1/amd), and lies 24 meV per atom below the end members in this structure, from which the mixing energy is taken.", "The structure is the supercell's average, in YVO4's symmetry, and the atoms lie up to 0.13 Å from its sites. A learned potential took the relaxation's first steps, and DFT finished it."]}, "run_times": {"this_property": ["r²SCAN single point, 2 runs (12 atoms): 14 s (75 k-points, spin-polarised) and 16 s (256 k-points) on 4 vCPUs.", "r²SCAN relaxation (12 atoms, 75 k-points, 6 steps): 10 s on 4 vCPUs (AMD EPYC).", "r²SCAN single point with band energies, 2 runs (12 atoms, 75 k-points): 7 s (bands at 3 k-points) and 11 s (bands at 80 k-points) on 4 vCPUs (Intel Xeon 6975P-C).", "The learned potential PET-OMat, first guess at the structure, which DFT may not use (12 atoms): 9 s on 4 vCPUs (AMD EPYC).", "r²SCAN single point, 4 runs (12 atoms): from 4 s (75 k-points, spin-polarised) to 5 s (288 k-points) on 4 vCPUs (AMD EPYC), summing to 17 s.", "r²SCAN relaxation (12 atoms, 75 k-points, 6 steps): 6 s on 4 vCPUs (AMD EPYC).", "r²SCAN relaxation (120 atoms, 2×2×2 k-mesh, 4 steps): 58 s on 16 vCPUs (AMD EPYC).", "r²SCAN single point with band energies, 4 runs (12 atoms): from 3 s (75 k-points, bands at 3 k-points) to 6 s (75 k-points, bands at 80 k-points) on 4 vCPUs (AMD EPYC), summing to 15 s.", "r²SCAN single point with band energies (120 atoms, 1 k-point, bands at 9 k-points): 53 s on 16 vCPUs (AMD EPYC).", "The learned potential PET-MAD, relaxations of the shaken end members, with the choice of their supercell (120 atoms): 67 s on 4 vCPUs (AMD EPYC).", "HSE06 single point with band energies, 4 runs (12 atoms, bands at 3 k-points): from 11 s (32 k-points) to 16 s (10 k-points) on 16 vCPUs (AMD EPYC), summing to 54 s.", "icet and the learned potential PET-MAD, search for a special quasirandom structure, and its relaxation to start DFT from (120 atoms): 71 s on 4 vCPUs (AMD EPYC).", "r²SCAN+SOC single point with band energies, 2 runs (12 atoms, 10 k-points, bands at 3 k-points): 5 s each on 4 vCPUs (AMD EPYC).", "HSE06 single point with unfolded bands (120 atoms, 1 k-point, bands at 3 k-points): 25 min on 16 vCPUs (AMD EPYC).", "Together these used 7.6 vCPU-hours.", "Its runs, timed or not, include those on its pure end members."]}}